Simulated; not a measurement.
{"formula": "Mg3Nb6O11", "space_group": "P-3m1", "property": "point defect", "of": {"defect": "Nb vacancy"}, "method": {"name": "HSE06 supercell at one k-point, with the atoms held where r²SCAN left them after a search in PBEsol, and corrected for its size", "program": "VASP 6.6.1, with our DFT code for the band gap and the permittivities, and pydefect 0.10.1 for the correction", "known_error": "This sort of defect wasn't checked systematically, but donors' levels deeper than 0.1 eV were 0.3 eV from measured ones on average, and anion vacancies' 0.5 eV."}, "notes": ["Charges from +3 to −1 were calculated, in a supercell of 60 atoms whose images lie 9.6 Å apart. There, at one mean-value k-point, away from Γ, VASP relaxed 13 defect structures with PBEsol, and then, with r²SCAN, the best at each charge that the defect held. A relaxation stops, often at its first step in the second functional, once it is predicted to gain under 4 meV more in the first or 8 meV in the second, and that gain is counted. One that runs out of steps may have up to 50 meV left. The size correction (after Kumagai and Oba) uses a static permittivity of 10.3 to 14.3 by axis."], "caution": "Some of these results are doubtful; see the notes after them.", "structure": {"cell": {"a": 6.049, "c": 7.467}, "sites": [["Mg", "1a", 0, 0, 0], ["Mg", "2d", "1/3", "2/3", 0.0765], ["Nb", "6i", 0.1544, 0.8456, 0.653], ["O", "2d", "1/3", "2/3", 0.8123], ["O", "3f", 0.5, 0, 0.5], ["O", "6i", 0.1559, 0.8441, 0.1733]], "relaxed_in": "r²SCAN", "starting_structure": "a measured one from the Crystallography Open Database"}, "values": {"host_band_gap_eV": 1.23, "stable_charges": null, "transition_levels": [{"charges": "+1/-1", "above_valence_band_eV": null, "below_conduction_band_eV": null}]}, "ground_state": {"method": "r²SCAN", "program": "our DFT code", "energy_above_hull_meV_per_atom": 0, "magnetic_order": "none"}, "notes_on_the_results": {"notes": ["VASP then ran HSE06 on two of the defect's structures and on the perfect cell, with the atoms held. Those are the states that were stable in r²SCAN or might become so, and the hybrid hasn't tested any other charge. The valence-band top is the perfect cell's highest level, moved by r²SCAN's step from its k-point to the true top, and the gap of 1.2 eV is HSE06's by our DFT code.", "As the Fermi level rises through the gap, the defect's charge seems to go from +1 to −1. (+1/−1) isn't settled: at a charge of 0, not every starting structure settled in the search for a distortion that traps its electron. Whatever that state's energy, the charges +1 and −1 cross 0.73 eV above the valence-band top and 0.50 eV below the conduction-band bottom, so the donor level is at least that deep. The charge of −1 may not be stable at all, since the state at a charge of 0 may lie lower.", "Counting from the valence-band top, the study from r²SCAN's energies, in the same gap, has (+1/−1) unsettled at 0.75 eV. Not all of that study's levels are settled.", "At a charge of +1, its 5 nearest O (at first 2.08 to 2.22 Å away) move by up to 0.2 Å outwards. At a charge of −1, its 5 nearest O (at first 2.08 to 2.22 Å away) move about 0.1 Å outwards.", "Not every starting structure settled in the search for a distortion that traps an electron at a charge of +1, so a lower state at a charge of 0 may have been missed.", "The remaining notes are on the crystal's structure and ground state.", "At its size, the gap in r²SCAN is typically 20 to 40% too narrow, by our tests, and can be under half the real one."]}, "run_times": {"this_property": ["Our DFT code, r²SCAN single point (20 atoms, 36 k-points): 5 s on 4 vCPUs (Intel Xeon 6975P-C).", "Our DFT code, HSE06 single point with band energies (20 atoms, 100 k-points, bands at 2 k-points): 1.9 min on 16 vCPUs (AMD EPYC).", "Our DFT code, r²SCAN single point with band energies (20 atoms, 100 k-points, bands at 4 k-points): 6 s on 4 vCPUs (AMD EPYC).", "Our DFT code, r²SCAN DFPT Γ-point phonons, permittivity and Born charges with their ground state (20 atoms, 5×5×5 k-mesh, 5×5×5 k-mesh for the density and further k-points of its own for the field's response): 3.2 min on 4 vCPUs (Intel Xeon Platinum 8488C).", "pydefect, finite-size charge corrections, 15 runs: 2 to 3 s each on 4 vCPUs (AMD EPYC), summing to 32 s.", "Its runs, timed or not, include those on the perfect crystal, and the semilocal search for the defect's structures."]}}